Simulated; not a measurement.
{"formula": "BaUTiO6", "space_group": "P2_1/c", "property": "surface energy and band edges", "of": {"face": "(0 1 1)", "termination": "Ba, with O at 0.44 Å, O at 0.82 Å and TiO at 1.18 Å beneath it as cut"}, "method": {"name": "r²SCAN on a slab, with HSE06 for the band edges that are marked so", "program": "dft", "known_error": "In our tests on ten faces, ionisation energies were on average 0.4 eV off in HSE06 and 0.8 in r²SCAN, and up to 1.1 and 1.7 too low (MgO), and seven faces' affinities 0.3 and 0.4 eV off on average, and up to 0.9 and 1.2; the surface energy is untested."}, "notes": ["The cut isn't flat, but goes round some atoms.", "The slab is bare and stoichiometric. A learned potential (PET-OMat) chose its cut and starting positions, from which r²SCAN relaxed it, with its middle held. A reconstruction may have been missed.", "The remaining notes are on the crystal's structure and ground state.", "Where empty 5f levels set the gap, that in r²SCAN can be far narrower than a hybrid functional's, and we haven't tested it against measurement.", "With spin–orbit coupling a gap in r²SCAN is usually too narrow, so it needn't be nearer the real one than the gap without."], "caution": "Some of these results are doubtful; see the notes after them.", "structure": {"cell": {"a": 6.489, "b": 8.605, "c": 10.25, "beta": 103.37}, "sites": [["Ba", "4e", 0.0374, 0.2335, 0.3418], ["U", "4e", 0.4764, 0.0178, 0.178], ["Ti", "4e", 0.3857, 0.6515, 0.951], ["O", "4e", 0.1214, 0.6613, 0.9475], ["O", "4e", 0.1861, 0.0418, 0.1271], ["O", "4e", 0.2332, 0.0099, 0.7635], ["O", "4e", 0.4169, 0.7151, 0.7774], ["O", "4e", 0.4266, 0.0612, 0.3875], ["O", "4e", 0.4903, 0.1509, 0.9868]], "relaxed_in": "r²SCAN", "starting_structure": "a measured one from the Crystallography Open Database", "slab": {"atoms": 108, "thickness_A": 19.5, "surface_cell": {"a": 6.49, "b": 13.38, "gamma": 79.8}}}, "values": {"surface_energy_J_per_m2": 0.86, "ionisation_energy_eV": 5.56, "electron_affinity_eV": 3.25, "ionisation_energy_hse06_eV": 6.33, "electron_affinity_hse06_eV": 2.46, "gap_at_face_eV": 2.31, "tensile_surface_stress_averaged_over_directions_N_per_m": 0.4, "outer_atoms_move_out_from_slab_middle_A": {"Ba": -0.49}}, "ground_state": {"method": "r²SCAN", "program": "dft", "energy_above_hull_meV_per_atom": 0, "magnetic_order": "none"}, "notes_on_the_results": {"notes": ["The band edges in HSE06 rest on its gap for the crystal, of 3.87 eV. Spin–orbit coupling, which is left out, may narrow this gap, as it does those of UO₃'s forms by 0.4 to 1.0 eV (Wei et al., 2025). Without it, HSE06's gaps for four of those are 0.3 to 1.3 eV wider than the measured ones. A uranyl group also absorbs light from about 2.5 eV (Skrodzki et al., 2018, Sci. Rep. 8, 11629), by an excitation within the group, which a band gap leaves out.", "The surface stress isn't converged with thickness: a thinner slab gives 0.2 N/m.", "The cut breaks 9.4 Ba–O (2.67 to 3.13 Å), 4.7 Ti–O (1.97 to 1.98 Å) and 2.3 U–O (2.32 Å) bonds per nm², besides 2.3 Ba–O (3.45 Å) contacts, for the two new faces together.", "The values leave out spin–orbit coupling, which takes the crystal's gap from 2.31 to 1.99 eV, and can move both band edges.", "Another cut of this face gives 0.8 J/m².", "The remaining notes are on the crystal's structure and ground state.", "The ground state's band edges weren't searched for again with spin–orbit coupling, so its gap with that may be too wide."]}, "run_times": {"this_property": ["The learned potential PET-OMat, first guess at the structure, which DFT may not use (36 atoms): 11 s on 4 vCPUs (AMD EPYC).", "The learned potential PET-OMat, screening and relaxations of candidate slabs, 4 runs: from 1.7 min (at most 128 atoms, 1 face) to 15 min (at most 128 atoms, 13 faces) on 16 vCPUs (AMD EPYC), summing to 25 min.", "r²SCAN relaxation in a fixed cell, 12 runs (cell with vacuum): from 69 s (72 atoms, 4 k-points, 7 steps) to 4.1 min (108 atoms, 6 k-points, 8 steps) on 16 vCPUs (Intel Xeon), summing to 24 min.", "r²SCAN single point, 20 runs: from 15 s (36 atoms, 36 k-points) to 2.9 min (108 atoms, 12 k-points, cell with vacuum) on 16 vCPUs (Intel Xeon), summing to 22 min.", "r²SCAN single point (36 atoms, 24 k-points): 41 s on 4 vCPUs (Intel Xeon).", "r²SCAN single point with band energies, 7 runs: from 17 s (36 atoms, 24 k-points, bands at 1 k-point) to 5.6 min (108 atoms, 12 k-points, bands at 16 k-points, cell with vacuum) on 16 vCPUs (Intel Xeon), summing to 19 min.", "r²SCAN single point with band energies (36 atoms, 16 k-points, bands at 1 k-point): 51 s on 4 vCPUs (Intel Xeon).", "HSE06 single point with band energies (36 atoms, 24 k-points, bands at 1 k-point): 6.5 min on 32 vCPUs (Intel Xeon).", "HSE06 single point, 5 runs (72 atoms, cell with vacuum): from 24 min (2 k-points) to 59 min (4 k-points) on 32 vCPUs (Intel Xeon), summing to 3.6 h.", "HSE06 single point (72 atoms, 2 k-points, cell with vacuum): 2.4 h on 16 vCPUs (Intel Xeon).", "Together these used 180 vCPU-hours.", "These runs were for 6 cuts of its faces together."]}}